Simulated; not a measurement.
{"formula": "InGa3O6", "space_group": "Cm", "property": "lattice thermal conductivity", "of": {"temperature_K": 300}, "method": {"name": "the phonons' Boltzmann equation with three-phonon, four-phonon and isotope scattering, and wave-like tunnelling between branches, on forces from r²SCAN", "program": "The DFT code, phono3py 4.13 and FourPhonon 1.3, with our own scripts for the force constants", "known_error": "In our test of r²SCAN near 300 K on 44 crystals that are bonded in three dimensions, it lay typically 13% above single crystals' measured values and 50% above polycrystals', and one in ten was off by a factor of 2."}, "notes": ["In and Ga are ordered here on sites with like surroundings, over which a real sample may mix them at random. The conductivity is the ordered model's. Scattering by disorder is left out, so the disordered alloy's may be several times lower, above all where it mixes unlike masses.", "The conductivity is a mean over directions, for the perfect lattice as it is at 0 K, whether or not that survives to this temperature.", "The force constants were fitted to the forces in 142 randomly displaced supercells, with Born charges found by perturbation theory with r²SCAN.", "The strongest bonds set the cubic forces' share, which says little of a loosely held atom.", "The carriers' medians are weighted by the heat that each mode carries, and that of the free path needn't be the product of the other two. These medians follow whichever modes still carry the heat, so more scattering can raise them.", "The carriers' speed along a direction is only its part that way, and the figures that name no direction are of the mean.", "Branches are counted from the lowest at each wavevector.", "The phonons' mesh has 1,050 wavevectors, and a listed mode's share of the heat is that of all its equivalent wavevectors together. The modes nearest Γ also stand for the longer waves that the mesh misses, so their shares, and those of the lowest frequencies, depend on the mesh.", "Tunnelling between branches is in the conductivity, and is left out of the shares of the heat and of the medians. Tunnelling isn't calculated again for any figure in grains, with one isotope or without four-phonon scattering.", "The grains' walls are taken to scatter every phonon.", "Wavevectors q are in the reciprocal axes of the conventional cell.", "The remaining notes are on the crystal's structure and ground state.", "The gap of an oxide of Zn, Cd, In or tetravalent Sn in r²SCAN is often half the real one."], "caution": "The crystal's structure or ground state is in some doubt; see the notes after the results.", "values": {"conductivity_W_per_m_K": 4.0, "conductivity_by_axis_W_per_m_K": {"a": 3.5, "b": 5.9, "c": 2.3}, "principal_conductivities_W_per_m_K": [2.2, 3.8, 5.9], "isotopically_pure_conductivity_W_per_m_K": 4.0, "conductivity_in_100_nm_grains_W_per_m_K": 3.1, "lattice_thermal_diffusivity_mm2_per_s": 1.5, "isochoric_heat_capacity_MJ_per_m3_K": 2.68, "heat_carriers": {"median_free_path_nm": 12, "median_speed_km_per_s": 2.7, "median_lifetime_ps": 4.6, "percent_of_heat_capacity_that_carries_half_the_heat": 1.3}, "heat_carriers_along_the_best_direction": {"median_speed_km_per_s": 2.2, "median_lifetime_ps": 2.9, "percent_of_heat_capacity_that_carries_half_the_heat": 2.5}, "heat_carriers_along_the_worst_direction": {"median_speed_km_per_s": 1.6, "median_lifetime_ps": 5.6, "percent_of_heat_capacity_that_carries_half_the_heat": 0.62}, "frequency_below_which_heat_is_carried_cm-1": {"50%": 71, "90%": 214}, "percent_of_heat_by_frequency_cm-1": {"0 to 50": 34, "50 to 100": 30, "100 to 150": 16, "150 to 200": 9, "200 to 250": 4, "250 to 300": 2, "300 to 350": 1, "over 350": 4}, "percent_of_heat_by_branch": {"1": 15, "2": 29, "3": 22, "4": 6, "5": 4, "6": 4, "7 to 30": 20}, "modes_that_carry_the_most_heat": [{"branch": 3, "at": "q = (1/5, 0, 0)", "equivalent_wavevectors": 2, "frequency_cm-1": 40, "speed_km_per_s": 6.4, "lifetime_ps": 38, "percent_of_heat": 4.6}, {"branch": 2, "at": "q = (1/5, 0, −1/7)", "equivalent_wavevectors": 2, "frequency_cm-1": 23, "speed_km_per_s": 3.6, "lifetime_ps": 68, "percent_of_heat": 3.1}, {"branch": 2, "at": "q = (0, 1/15, 0)", "equivalent_wavevectors": 2, "frequency_cm-1": 26, "speed_km_per_s": 3.5, "lifetime_ps": 44, "percent_of_heat": 2.0}, {"branch": 3, "at": "q = (0, 0, 1/7)", "equivalent_wavevectors": 2, "frequency_cm-1": 42, "speed_km_per_s": 5.5, "lifetime_ps": 17, "percent_of_heat": 1.9}, {"branch": 2, "at": "q = (1/5, 0, 0)", "equivalent_wavevectors": 2, "frequency_cm-1": 22, "speed_km_per_s": 3.6, "lifetime_ps": 45, "percent_of_heat": 1.8}, {"branch": 3, "at": "q = (1/5, 1/15, −1/7)", "equivalent_wavevectors": 4, "frequency_cm-1": 57, "speed_km_per_s": 5.8, "lifetime_ps": 8.8, "percent_of_heat": 1.7}, {"branch": 2, "at": "q = (0, 1/15, 1/7)", "equivalent_wavevectors": 4, "frequency_cm-1": 37, "speed_km_per_s": 3.5, "lifetime_ps": 23, "percent_of_heat": 1.7}, {"branch": 2, "at": "q = (0, 0, 1/7)", "equivalent_wavevectors": 2, "frequency_cm-1": 23, "speed_km_per_s": 3.1, "lifetime_ps": 45, "percent_of_heat": 1.6}], "heat_capacity_weighted_anharmonic_linewidth_percent_of_frequency": 2.8, "cubic_forces_at_classical_thermal_displacements_percent_of_harmonic": 15, "four_phonon_percent_of_heat_carrying_phonons_scattering": 11, "tunnelling_percent_of_conductivity": 9}, "structure": {"cell": {"a": 11.506, "b": 3.174, "c": 6.763, "beta": 109.02}, "sites": [["In", "2a", 0, 0, 0], ["Ga", "2a", 0.2506, 0, 0.656], ["Ga", "2a", 0.4943, 0, 0.5226], ["Ga", "2a", 0.7876, 0, 0.2452], ["O", "2a", 0.3602, 0, 0.9164], ["O", "2a", 0.3065, 0, 0.4133], ["O", "2a", 0.6669, 0, 0.5822], ["O", "2a", 0.6329, 0, 0.074], ["O", "2a", 0.9572, 0, 0.291], ["O", "2a", 0.9924, 0, 0.6826]], "relaxed_in": "r²SCAN", "starting_structure": "a calculated one from the Alexandria database"}, "ground_state": {"method": "r²SCAN", "program": "dft", "energy_above_hull_meV_per_atom": 96, "magnetic_order": "none"}, "notes_on_the_results": {"notes": ["The direction of the lowest principal value lies 10° from c.", "The conductivity would be 12% higher without four-phonon scattering, and 2% lower in the relaxation-time approximation.", "Our own correction for the longest sound waves, which phono3py's mesh samples poorly, gives 11% of the conductivity.", "A separate calculation of its harmonic spectrum, by frozen waves, found no imaginary mode at its own wavevectors.", "The remaining notes are on the crystal's structure and ground state.", "The crystal's relaxation moved far from the starting structure."]}, "run_times": {"this_property": ["Drawing of randomly displaced supercells: 1 s on 4 vCPUs (AMD EPYC).", "r²SCAN single point, 144 runs: from 5 s (30 atoms, 2×2×2 k-mesh) to 24 s (50 atoms, 8 k-points) on 4 vCPUs, summing to 31 min.", "r²SCAN single point, 2 runs (50 atoms, 12 k-points): 8 to 9 s each on 16 vCPUs (AMD EPYC).", "r²SCAN DFPT permittivity and Born charges with their ground state (10 atoms, 135 k-points, 135-point k-mesh for the density and further k-points of its own for the field's response): 26 s on 16 vCPUs (AMD EPYC).", "phono3py and FourPhonon, phonon Boltzmann transport with three-phonon scattering and randomly sampled four-phonon processes, after a fit of force constants to given forces (10 atoms, 1,050 three-phonon q-points): 6.6 min on 16 vCPUs (Intel Xeon).", "Together these used 4.0 vCPU-hours."]}}